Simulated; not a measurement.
{"formula": "LaZrO2N", "space_group": "Pnma", "property": "orbital make-up of the electronic states", "method": {"name": "r²SCAN, with Löwdin's projections of the states", "program": "our DFT code", "known_error": "In our tests on 61 crystals, our DFT code and VASP agreed within 0.05 eV on a centre and 1 point on a share nine times in ten, but another choice of orbitals often changes a share by 10 to 60% of itself, and typically moves a centre by 0.1 eV, or by 0.3 for an early metal's d and 0.7 for a metal's p."}, "notes": ["Our DFT code projects the states on free atoms' orbitals, made orthogonal by Löwdin's method, and our own script averages over energy, so counts and shares are approximate.", "A shell's centre is the mean energy of the middle 80% of its filled states, over all its element's atoms, and its marks are the means around their 10% and 90% points. Its count includes its share of the bonds, so a formally empty shell has one too.", "What a shell has below the lowest energy that is counted, as in the 2s bands of N, O and F, is left out, so its count can be short.", "Energies are from the valence-band top, and states are counted down to −12 eV. A shell may have gaps between its marks, so its centre is a mean and needn't be a level. Weight in a distant band can pull a mark far out, and the centre too.", "The shares of the highest filled and the lowest empty state are means over any states that are degenerate with them. Those within 0.3 eV can differ, since a flatter band nearby can outweigh that state.", "The rest of the states lies in shells that aren't named, such as most elements' outer s, or in no orbital, as between the atoms. Most metals' empty p shells aren't projected on, so their neighbours' counts and shares take in part of that weight.", "The d shell of La is wide enough to take in part of the neighbours' states, so its weight in the filled states can be too high.", "The f shell of La is empty in the free atom, so its count is mixed in from other states, and its weight in the filled states depends much on the projection.", "r²SCAN puts the empty f levels of La too low, so their share of the lowest empty states can be too high.", "The remaining notes are on the crystal's structure and ground state.", "The gap in r²SCAN is typically 20 to 30% too narrow, by our tests."], "structure": {"cell": {"a": 5.777, "b": 8.49, "c": 5.742}, "sites": [["La", "4c", 0.0314, 0.25, 0.4888], ["Zr", "4a", 0, 0, 0], ["O", "8d", 0.1828, 0.5325, 0.3174], ["N", "4c", 0.4743, 0.25, 0.4267]], "relaxed_in": "r²SCAN", "starting_structure": "a calculated one from the Materials Project"}, "values": {"filled_shells": {"La 5d": {"electrons_per_atom": 1.3, "centre_eV": -2.88, "lower_mark_eV": -6.3, "upper_mark_eV": -0.8}, "La 4f": {"electrons_per_atom": 0.2, "centre_eV": -1.87, "lower_mark_eV": -4.0, "upper_mark_eV": -0.5}, "Zr 4d": {"electrons_per_atom": 1.9, "centre_eV": -3.52, "lower_mark_eV": -5.2, "upper_mark_eV": -1.2}, "O 2p": {"electrons_per_atom": 4.9, "centre_eV": -3.43, "lower_mark_eV": -4.8, "upper_mark_eV": -2.0}, "N 2p": {"electrons_per_atom": 4.1, "centre_eV": -1.29, "lower_mark_eV": -3.2, "upper_mark_eV": -0.3}}, "shares_within_0.3_eV_of_the_valence_band_top_percent": {"N 2p": 77, "O 2p": 8, "La 5d": 5, "La 4f": 3, "Zr 4d": 3, "the rest": 5}, "shares_within_0.3_eV_of_the_conduction_band_bottom_percent": {"Zr 4d": 67, "La 5d": 22, "La 4f": 5, "O 2p": 4, "N 2p": 1, "the rest": 1}, "shares_of_the_highest_filled_state_percent": {"N 2p": 80, "O 2p": 7, "La 5d": 6, "La 4f": 2, "the rest": 5}, "shares_of_the_lowest_empty_state_percent": {"Zr 4d": 69, "La 5d": 23, "O 2p": 3, "La 4f": 3, "the rest": 1}}, "ground_state": {"method": "r²SCAN", "program": "our DFT code", "energy_above_hull_meV_per_atom": 19, "magnetic_order": "none"}, "run_times": {"this_property": ["Our DFT code, r²SCAN single point with density of states (20 atoms, 75 k-points, 700-point k-mesh for the density of states): 29 s on 16 vCPUs (AMD EPYC)."]}}